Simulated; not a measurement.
{"film": "amorphous In–Ga–Zn oxide (In:Ga:Zn = 2:1:1)", "defect": "one Cl in place of an O", "series": "Cl atoms in place of O in amorphous In–Ga–Zn oxide (In:Ga:Zn = 2:1:1), from site to site", "method": "Plane-wave PAW DFT in our DFT code, at the one k-point (¼, ¼, ¼) and at the film's own fixed lattice. r²SCAN found the structures, with the middle of a smooth cutoff at 330 eV in the searches and then at 540 eV. HSE06, DD-PBE0 and HISS are single points at those structures, at 510 eV. DD-PBE0 has 1/ε∞ = 0.267 of exact exchange, by the film's calculated ε∞, and HISS is a double range-separated hybrid. An even number of electrons was relaxed without spin, and then tested for a lower magnetic state in r²SCAN, but not in the hybrids. \"HSE06, relaxed\" is no single point, but has each structure converged again in HSE06. At each charge DFT relaxed starting structures about the site. Where a first round of those gave a form of the wanted sort, with an even number of electrons, a learned potential proposed more. The lowest form of that sort was taken, which needn't be the lowest in the cell. Where hops were searched, it then settled, step by step, into any lower minimum that it reaches with its charge kept, either over less than 0.2 eV or, if that minimum is no hop away, by a way no higher than its lowest hop. The film wasn't annealed about it. At +1 it's the ion Cl⁻ at the chosen O's site, or within 2.5 Å of it. At −1, r²SCAN searched for a form that traps two further electrons on metals, of which one lies within 4.2 Å of that site or of the ion. Where there is none, or the level (+1/−1) lies over the conduction edge, it's a shallow donor as far as this search shows, and any such trap is at most metastable. Its starts had the ion at or beside its site, so that form and level are for an ion that has had no time to diffuse away. Parting into a neutral vacancy and a distant ion is often lower, and is estimated apart, where both were calculated. That adds the vacancy's formation energy to that of the added ion that is its cell's lowest in r²SCAN, with no interaction or barrier. Charge 0 wasn't searched, since all three traps of one electron that we tested gave it to the band in a larger cell. A formation energy has the Fermi level at the same method's conduction edge, counts Cl from ½Cl₂ and O from ½O₂ at rest, and has Kumagai and Oba's correction for a charge's images. A level (q/q′) is the Fermi level at which those charges' lowest forms tie. Unless they say otherwise, levels are counted from the same method's conduction edge in the perfect cell, with its atoms at rest, so a positive one is in the band. The valence edge is that cell's highest filled level, and a level under it means that the holes would rather be in the band. Two charges' forms may lie at different places, and what is calculated from both then includes the energy of that move. The edges are from a 2×2×2 mesh through Γ. Electrons that spread over more than a quarter of the atoms are the band's, and give no value. Atoms' charges and spins, lengths and harmonic wavenumbers are r²SCAN's, the last with all but the defect's own atoms held. A free energy adds the ideal gases, those atoms' modes and an O₂'s spin states, less the chosen O's three modes for each O of the film that those atoms include or replace, and no other change in the film's vibrations or edges. To see whether the glass itself had relaxed, each of r²SCAN's forms was undone and relaxed, which can miss a gain. A form one hop away wasn't, and may include one. It's the end of a hop that was recorded, and others may end lower. In, Ga and Zn count as bonded to O, F or N within 2.65, 2.35 and 2.5 Å, and to Cl within 0.35 more. Two anions are bonded within 2.1 Å, or 2.3 with Cl. A metal's count of O leaves out an added O₂. Its bond to O is broken or made if it passes that length by 0.15 Å on both sides. Coordinates are in Å from the middle of the defect's anions, or from the O that has most of a lone hole, as are a form's distances to the chosen site and to other forms. The film's change leaves out any atom that is added or taken out, with its bonds.", "film's_making": "The film is modelled by 8 cubic, periodic and stoichiometric cells of 171 atoms, with no surface and no hydrogen of their own. A learned potential cooled each from a melt, at 10 K/ps from 1,900 to 700 K, at no pressure. r²SCAN relaxed the cells to zero pressure, though a cube keeps a shear stress of about 1 GPa, and aged them: it put a vacancy (neutral, and +2) or a proton at each O, or a hydride beside each metal atom, relaxed, undid that and relaxed again, and kept any form that was over 0.04 eV lower with no O–O or metal–metal bond. A wider search can still find lower ones. A sputtered or ALD film isn't made so, and its structure may differ.", "known_errors": "At 30 sites of ten such defects in three compositions, r²SCAN's search was repeated with up to twice the starts and other random shakes. Of their 55 forms, 51 kept their energy within 0.05 eV. The other four differed by 0.3 to 0.5 eV (20 to 35% of r²SCAN's mean gap), two each way, so a search can miss a lower form. The two that fell were among the five traps beside F or Cl, so the level (+1/−1) may well be too high, there by 0.15 eV. In cells four times as large, relaxed again in r²SCAN at the lower cutoff and with no new search, 55 formation energies moved by 0.13 eV, and 39 levels by 0.12 (root mean squares; both about 9% of that gap). Those of charged added O, of two holes and of two trapped electrons moved by up to 0.5. At the same structures, 16 r²SCAN levels differed in VASP by 0.04 eV, and 47 formation energies by 0.08 (root mean squares; 3 and 6% of that gap). At 15 sites this defect's formation energy at +1 was higher there, by 0.13 eV (9%) on average, for a reason that we haven't traced. From each method's conduction edge, 27 two-electron levels of added O, and of N, F or Cl in an O's place, lay on average 0.60 eV higher in r²SCAN than in the RPA with G₀W₀'s edge, and 0.42 higher in HSE06 (20 and 14% of G₀W₀'s gap). DD-PBE0's and HISS's differed from the RPA's by 2 and 4% of it (root mean squares).", "lab_check": "No energy or level of this defect in an amorphous film was compared with a measurement, so those and their trends with composition are unchecked. In crystals, the enthalpies of making ZnCl₂, GaCl₃ and InCl₃ from their metals' oxides and Cl₂, with O₂ given off, were compared with measured ones, at 298 K and with r²SCAN's harmonic modes. HSE06's were 0.06 eV off for each Cl (a root mean square; 25% of these small enthalpies), within our bar of 0.2 eV, r²SCAN's 28%, DD-PBE0's 24% and HISS's 9%. HSE06's changes between metals were off by 12% of the measured changes, within our bar of 50%. None has dispersion, which would lower these open crystals, so errors may cancel there. HSE06's gap of amorphous InGaZnO₄ is 21% under measured ones, and DD-PBE0's and HISS's are 8 to 9% over.", "cell": {"atoms": "In36 Ga18 Zn18 O99", "side_Å": 13.0, "film's_density_g/cm³": 6.1}, "site": "cell 3, site 146 (InGaZn), an O that was chosen at random, apart from its cell's others", "that_O_in_the_perfect_film": {"its_metals_(and_how_many_O_each_has)": "Ga at 1.84 Å (5 O), Zn at 1.86 Å (4 O), In at 2.14 Å (6 O)", "Bader_charge_e": -1.29, "electron's_potential_energy_over_the_mean_at_O_eV": -0.17, "atoms_within_3.5_Å_of_it_xyz": "O 0.00 0.00 0.00; Ga -0.47 -0.90 1.54; Zn 1.82 0.15 -0.34; In -0.54 2.04 -0.35; O -1.26 -2.37 0.08; Ga -0.84 -1.99 -1.70; O -2.48 1.52 -0.01; O 0.01 2.55 1.69; O 0.89 -2.21 1.93; O -0.51 1.70 -2.51; O 0.15 0.09 3.15; O 2.80 -1.51 -0.81; O 0.45 -1.45 -2.97; O 1.44 2.94 -0.73; O -2.14 -1.21 2.31; O 2.45 0.91 -2.20; O 3.29 0.97 0.58; O -2.33 -1.06 -2.37"}, "cell's_gap_eV": {"r²SCAN": 1.32, "HSE06": 2.39, "DD-PBE0": 3.25, "HISS": 3.36, "HSE06, relaxed": 2.46}, "calculated_static_permittivity_in_the_correction": 13.8, "charges": [{"charge": "+1", "starting_structures": "35", "it_is": "a chloride ion", "its_anions": [{"atom": "Cl", "its_metals_(and_how_many_O_each_has)": "Zn at 2.36 Å (3 O), In at 2.52 Å (5 O)", "Bader_charge_e": -0.66}], "from_the_chosen_site_Å": 0.38, "film's_change": {"furthest_move": "Ga by 1.92 Å", "move_over_0.5_Å": "1 Ga, 2 Zn, 10 O and 1 In", "bonds_broken": "6 In–O, 1 Ga–O and 3 Zn–O", "bonds_made": "6 In–O, 4 Ga–O and 4 Zn–O"}, "atoms_within_3.5_Å_xyz": "Cl 0.00 0.00 0.00; Zn 1.60 -0.16 1.73; In -0.78 2.37 -0.31; Ga -1.03 -2.05 -1.46; O -1.50 -2.49 0.27; Ga -1.21 0.96 2.57; O -0.72 1.88 -2.41; O 0.33 -1.52 -2.73; O 1.16 -2.00 2.28; O -0.67 2.59 1.87; O 1.27 3.00 -0.23; O -2.37 -0.38 2.23; O 0.43 0.41 3.26; O 2.37 1.10 -2.07; O 3.07 0.80 1.03; O -2.40 -0.99 -2.11", "its_own_atoms'_wavenumbers_cm⁻¹": [257, 230, 126], "formation_energy_eV": {"r²SCAN": 0.84, "HSE06": 1.06, "DD-PBE0": 1.4, "HISS": 1.34, "HSE06, relaxed": 1.14}, "of_which_the_images'_correction_in_r²SCAN_eV": 0.1, "to_add_for_a_free_energy_eV": {"against": "1 bar of Cl₂ and 0.2 bar of O₂"}}, {"charge": "−1", "starting_structures": "45, of which 31 shared their charge with a band, or had no bond to hold it", "it_is": "a chloride ion, with two electrons trapped near it", "its_anions": [{"atom": "Cl", "its_metals_(and_how_many_O_each_has)": "Ga at 2.52 Å (2 O), Zn at 2.52 Å (4 O), In at 2.57 Å (5 O)", "Bader_charge_e": -0.66}], "trapped_electrons": {"of_the_highest_filled_level": "Ga with 2 O has 28% (and gains 0.93 e), In with 5 O has 10% (and gains 0.29 e)", "closest_of_those_metals": "Ga–In at 2.68 Å, against 3.70 in the perfect film"}, "from_the_chosen_site_Å": 0.32, "film's_change": {"furthest_move": "Zn by 1.95 Å", "move_over_0.5_Å": "1 Zn, 8 O, 1 Ga and 2 In", "bonds_broken": "10 In–O, 1 Ga–O and 3 Zn–O", "bonds_made": "7 In–O, 1 Ga–O and 5 Zn–O"}, "atoms_within_3.5_Å_xyz": "Cl 0.00 0.00 0.00; Ga -1.26 -0.17 2.18; Zn 1.89 0.07 1.68; In -0.82 2.41 -0.34; Ga -1.24 -1.95 -1.68; O -1.88 -2.17 0.03; O 0.39 0.37 3.00; O 0.32 -1.64 -2.64; O -0.77 1.85 -2.48; O -0.50 2.77 1.73; O 3.12 1.05 0.70; O 1.22 3.13 -0.57; Zn 1.97 -2.75 0.48; O 2.05 -1.77 2.10; O -0.91 -1.92 2.77", "its_own_atoms'_wavenumbers_cm⁻¹": [225, 203, 157], "trapped_electrons'_Kohn–Sham_level_from_the_conduction_edge_eV": {"r²SCAN": -0.59, "HSE06": -1.23, "DD-PBE0": -2.02, "HISS": -1.83, "HSE06, relaxed": -1.31}, "formation_energy_eV": {"r²SCAN": 2.88, "HSE06": 2.63, "DD-PBE0": 2.24, "HISS": 2.2, "HSE06, relaxed": 2.59}, "of_which_the_images'_correction_in_r²SCAN_eV": 0.09, "to_add_for_a_free_energy_eV": {"against": "1 bar of Cl₂ and 0.2 bar of O₂"}}], "between_the_charges'_forms_in_r²SCAN_Å": {"+1 and −1": 0.3}, "levels_from_the_conduction_edge_eV": {"(+1/−1)": {"r²SCAN": 1.02, "HSE06": 0.78, "DD-PBE0": 0.42, "HISS": 0.43, "HSE06, relaxed": 0.73}}, "stablest_of_these_charges_at_the_conduction_edge,_before_any_hop": {"r²SCAN": "+1", "HSE06": "+1", "DD-PBE0": "+1", "HISS": "+1", "HSE06, relaxed": "+1"}, "those_methods_agree_on_it": true, "formation_energy_of_this_site's_bare_vacancy,_before_any_settling_elsewhere,_by_charge_eV": {"+2": {"r²SCAN": 2.66, "HSE06": 2.87, "DD-PBE0": 3.65, "HISS": 4.09, "HSE06, relaxed": 3.02}, "0": {"r²SCAN": 3.57, "HSE06": 3.37, "DD-PBE0": 3.41, "HISS": 3.68, "HSE06, relaxed": 3.4}}, "energy_of_filling_it_from_½Cl₂,_with_electrons_at_the_conduction_edge_eV": {"from charge 0 to +1": {"r²SCAN": -2.73, "HSE06": -2.31, "DD-PBE0": -2.0, "HISS": -2.34, "HSE06, relaxed": -2.26}, "from charge +2 to +1": {"r²SCAN": -1.82, "HSE06": -1.81, "DD-PBE0": -2.25, "HISS": -2.74, "HSE06, relaxed": -1.88}}, "if_it_parts_into_that_vacancy_and_a_distant_ion": {"added_ions_compared_in_this_cell": 1, "formation_energy_of_the_lowest_at_−1_eV": {"r²SCAN": -1.02, "HSE06": -0.93, "DD-PBE0": -1.36, "HISS": -1.72, "HSE06, relaxed": -0.97}, "its_sum_with_the_neutral_vacancy's_eV": {"r²SCAN": 2.55, "HSE06": 2.45, "DD-PBE0": 2.04, "HISS": 1.96, "HSE06, relaxed": 2.43}, "that_sum_over_the_searched_form_at_−1_eV": {"r²SCAN": -0.33, "HSE06": -0.19, "DD-PBE0": -0.19, "HISS": -0.24, "HSE06, relaxed": -0.16}, "level_(+1/−1)_with_that_sum,_from_the_conduction_edge_eV": {"r²SCAN": 0.85, "HSE06": 0.69, "DD-PBE0": 0.32, "HISS": 0.31, "HSE06, relaxed": 0.65}}, "notes": ["At charge +1, the film doesn't go back once the defect is undone, but in r²SCAN stays 0.39 eV over where it began.", "In r²SCAN, HSE06, DD-PBE0, HISS and relaxed HSE06 it's a shallow donor here, unless the ion can leave its site behind, and this form at −1 is at most metastable."], "note_on_the_runs": "A run of rough relaxations has up to four, with the time of all and the steps of the longest.", "run_times": ["rough r²SCAN relaxations of a search, in our DFT code, 38 runs (171 atoms): 81 to 3,432 s each on 4 vCPUs (AMD EPYC, Intel Xeon).", "relaxations with a learned potential, and not DFT (171 atoms): 8 s on one shared H100.", "r²SCAN relaxation and single point, in our DFT code, 4 runs (171 atoms): 236 to 306 s each on 8 vCPUs (AMD EPYC).", "single points in HSE06, DD-PBE0, HISS, with the search for lower states, in our DFT code, 2 runs (171 atoms): 47 to 55 s each on one H100.", "HSE06 relaxation and single point, in our DFT code, 2 runs (171 atoms): 24 to 32 s each on one H100.", "r²SCAN force constants by finite differences, in our DFT code, 3 runs (171 atoms): 211 to 322 s each on 8 vCPUs (AMD EPYC, Intel Xeon).", "the molecule Cl₂ in each method, with its modes, in our DFT code (2 atoms): 168 s on 8 vCPUs (AMD EPYC).", "the molecule O₂ in each method, in our DFT code (2 atoms): 291 s on 8 vCPUs (AMD EPYC).", "rough r²SCAN relaxations of a search, in our DFT code (171 atoms): 52 s on 8 vCPUs (AMD EPYC).", "single points in HSE06, DD-PBE0, HISS, with the search for lower states, in our DFT code (171 atoms): 40 s on one H200.", "HSE06 relaxation and single point, in our DFT code (171 atoms): 24 s on one H200.", "single points in r²SCAN, HSE06, DD-PBE0, HISS, with the search for lower states, in our DFT code (171 atoms): 134 s on one H200.", "single points in HSE06, with the search for lower states, in our DFT code (171 atoms): 36 s on one H200."]}